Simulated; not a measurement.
{"formula": "DyPt2Ge2", "space_group": "P4/nmm", "property": "electric field gradients and quadrupole couplings", "method": {"name": "r²SCAN", "program": "our DFT code", "known_error": "These runs use's own PAW data, which differ from the ground state's."}, "notes": ["The gradients are for atoms at rest. Vzz is the tensor's principal value of largest size. A coupling is the size of eQVzz/h, for the isotope's tabulated quadrupole moment Q (Stone, IAEA, INDC(NDS)-0833, 2021). A site's number counts its element's sites in the structure's order.", "Spin–orbit coupling is left out, which can move the gradients at and beside Pt. In our tests it moved some heavy elements' by next to nothing, and Bi's in Bi₂Se₃ by over half.", "In our tests on five metals of lanthanides with 4f in the core, each relaxed in both codes, our DFT code's and VASP's gradients at atoms other than the lanthanide and Pt differed by up to a quarter, and small ones and their asymmetries by more.", "Any hyperfine field from the 4f moments of Dy is left out.", "The remaining notes are on the crystal's structure and ground state.", "Dy is calculated as trivalent, with its 4f electrons held in the core, so their moment and levels are left out. Its PAW file is pslibrary's, regenerated with an added f projector that was set by agreement with VASP.", "The ground state's values with spin–orbit coupling are our DFT code's without it, plus the changes that VASP finds in r²SCAN, since our DFT code can't add it with our PAW files that hold 4f electrons in the core."], "caution": "Some of these results are doubtful; see the notes after them.", "structure": {"origin_choice": 2, "cell": {"a": 4.274, "c": 10.042}, "sites": [["Dy", "2c", 0.25, 0.25, 0.2485], ["Pt", "2a", 0.75, 0.25, 0], ["Pt", "2c", 0.25, 0.25, 0.6267], ["Ge", "2b", 0.75, 0.25, 0.5], ["Ge", "2c", 0.25, 0.25, 0.8669]], "relaxed_in": "r²SCAN", "starting_structure": "a calculated one from the Open Quantum Materials Database"}, "values": {"sites": {"Dy": {"Vzz_1e21_V_per_m2": null}, "Pt1": {"Vzz_1e21_V_per_m2": -3.47, "asymmetry": 0.0, "Vzz_axis": "along c"}, "Pt2": {"Vzz_1e21_V_per_m2": -0.65, "asymmetry": 0.0, "Vzz_axis": "along c (towards a neighbouring Ge)"}, "Ge1": {"Vzz_1e21_V_per_m2": -5.54, "asymmetry": 0.0, "isotope": "73Ge", "quadrupole_coupling_size_MHz": 26.3, "highest_NQR_line_MHz": 4.38}, "Ge2": {"Vzz_1e21_V_per_m2": -1.94, "asymmetry": 0.0, "isotope": "73Ge", "quadrupole_coupling_size_MHz": 9.18, "highest_NQR_line_MHz": 1.53}}}, "ground_state": {"method": "r²SCAN", "program": "our DFT code", "energy_above_hull_meV_per_atom": 16, "magnetic_order_without_4f_moments": "none"}, "notes_on_the_results": {"notes": ["In 10²¹ V/m², Vzz comes out as +4.23 (asymmetry 0.00) at Dy. That isn't given as a value, since the 4f electrons are frozen as a round shell, which leaves out their own gradient.", "At Pt2, a coarser mesh of k-points changes the gradient by 12%.", "By Löwdin's projections in our DFT code, Pt1's d orbitals hold 9.01 electrons, and dxy + dx²−y² − (dxz + dyz)/2 − dz² is 0.00, with z along the axis of Vzz; Pt2's d orbitals hold 8.94 electrons, and dxy + dx²−y² − (dxz + dyz)/2 − dz² is −0.04, with z along the axis of Vzz. These counts move charge from anions to cations, so they compare only between sites with like neighbours, and to about 0.03 electron. A positive imbalance makes Vzz more positive, but uneven p orbitals, which aren't counted, often outweigh it.", "The gradient at Pt1 and Pt2 is what is left of large parts that cancel.", "At Ge1 and Ge2, a coarser mesh of k-points may change the gradient by up to a quarter, or by 0.04 × 10²¹ V/m² where it is small.", "We haven't compared a gradient at Pt1 and Pt2 with measurement, so the known error doesn't cover it.", "The remaining notes are on the crystal's structure and ground state.", "The crystal lies 16 meV per atom above another structure of this formula, one built by analogy with a form of LaPt₂Ge₂, in space group P2_1/c."]}, "run_times": {"this_property": ["Our DFT code, r²SCAN single point with electric field gradients (10 atoms, 2,250 k-points): 3.0 min on 4 vCPUs (Intel Xeon).", "Our DFT code, r²SCAN single point with electric field gradients on a coarser k-mesh as a check (10 atoms, 1,024 k-points): 48 s on 4 vCPUs (Intel Xeon).", "Our DFT code, r²SCAN single point (10 atoms, 486 k-points): 31 s on 4 vCPUs (AMD EPYC).", "Together these used 17 vCPU-minutes."]}}